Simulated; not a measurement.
{"formula": "C18H17NO4", "space_group": "P2_1", "property": "orbital make-up of the electronic states", "method": {"name": "r²SCAN+rVV10, with Löwdin's projections of the states", "program": "our DFT code", "known_error": "In our tests on 61 crystals, our DFT code and VASP agreed within 0.05 eV on a centre and 1 point on a share nine times in ten, but another choice of orbitals often changes a share by 10 to 60% of itself, and typically moves a centre by 0.1 eV, or by 0.3 for an early metal's d and 0.7 for a metal's p."}, "notes": ["Our DFT code projects the states on free atoms' orbitals, made orthogonal by Löwdin's method, and our own script averages over energy, so counts and shares are approximate.", "A shell's centre is the mean energy of the middle 80% of its filled states, over all its element's atoms, and its marks are the means around their 10% and 90% points. Its count includes its share of the bonds, so a formally empty shell has one too.", "Energies are from the valence-band top, and states are counted down to −12 eV. A shell may have gaps between its marks, so its centre is a mean and needn't be a level. Weight in a distant band can pull a mark far out, and the centre too.", "The shares of the highest filled and the lowest empty state are means over any states that are degenerate with them. Those within 0.3 eV can differ, since a flatter band nearby can outweigh that state.", "The rest of the states lies in shells that aren't named, such as most elements' outer s, or in no orbital, as between the atoms.", "The remaining notes are on the crystal's structure and ground state.", "In a crystal of molecules, the gap in r²SCAN+rVV10 was typically 35 to 45% narrower than by G₀W₀ in our tests."], "caution": "Some of these results are doubtful; see the notes after them.", "values": {"filled_shells": {"C 2p": {"electrons_per_atom": 2.7, "centre_eV": -4.94, "lower_mark_eV": -9.4, "upper_mark_eV": -1.2}, "H 1s": {"electrons_per_atom": 0.7, "centre_eV": -5.53, "lower_mark_eV": -9.5, "upper_mark_eV": -3.2}, "O 2p": {"electrons_per_atom": 4.4, "centre_eV": -4.24, "lower_mark_eV": -8.6, "upper_mark_eV": -1.3}, "N 2p": {"electrons_per_atom": 3.4, "centre_eV": -5.85, "lower_mark_eV": -11.7, "upper_mark_eV": -1.4}}, "shares_within_0.3_eV_of_the_valence_band_top_percent": {"C 2p": 90, "O 2p": 7, "N 2p": 1, "the rest": 1}, "shares_within_0.3_eV_of_the_conduction_band_bottom_percent": {"C 2p": 77, "O 2p": 17, "N 2p": 2, "H 1s": 1, "the rest": 3}, "shares_of_the_highest_filled_state_percent": {"C 2p": 91, "O 2p": 6, "N 2p": 2, "the rest": 1}, "shares_of_the_lowest_empty_state_percent": {"C 2p": 78, "O 2p": 16, "N 2p": 2, "the rest": 4}}, "structure": {"cell": {"a": 5.33, "b": 12.616, "c": 10.821, "beta": 92.23}, "sites": [["C", "2a", -0.0088, 0, 0.189], ["C", "2a", 0.0426, 0.5913, 0.9], ["C", "2a", 0.0418, 0.8233, 0.3434], ["C", "2a", 0.0398, 0.0686, 0.9652], ["C", "2a", 0.0576, 0.2411, 0.2409], ["C", "2a", 0.1245, 0.9566, 0.9411], ["C", "2a", 0.1585, 0.6065, 0.1286], ["C", "2a", 0.1693, 0.3339, 0.7354], ["C", "2a", 0.1693, 0.3917, 0.3702], ["C", "2a", 0.1943, 0.4221, 0.8115], ["C", "2a", 0.2031, 0.9885, 0.2671], ["C", "2a", 0.2274, 0.9007, 0.3445], ["C", "2a", 0.2337, 0.3241, 0.2799], ["C", "2a", 0.2755, 0.5563, 0.4993], ["C", "2a", 0.2872, 0.2058, 0.046], ["C", "2a", 0.3161, 0.479, 0.4125], ["C", "2a", 0.3664, 0.089, 0.5914], ["C", "2a", 0.4803, 0.6275, 0.496], ["H", "2a", 0.034, 0.4025, 0.0529], ["H", "2a", -0.0104, 0.3822, 0.4126], ["H", "2a", 0.0635, 0.7555, 0.4046], ["H", "2a", 0.0886, 0.6019, 0.2218], ["H", "2a", 0.1188, 0.5604, 0.5593], ["H", "2a", 0.2145, 0.688, 0.1098], ["H", "2a", 0.1962, 0.9512, 0.8482], ["H", "2a", 0.2401, 0.6147, 0.9033], ["H", "2a", 0.1895, 0.1148, 0.6256], ["H", "2a", 0.2711, 0.9312, 0.0074], ["H", "2a", 0.3156, 0.2742, 0.7381], ["H", "2a", 0.3245, 0.5562, 0.1243], ["H", "2a", 0.3592, 0.4297, 0.8728], ["H", "2a", 0.3499, 0.0482, 0.2689], ["H", "2a", 0.393, 0.8929, 0.4052], ["H", "2a", 0.4089, 0.3314, 0.2338], ["H", "2a", 0.5097, 0.6975, 0.552], ["O", "2a", 0.1311, 0.7174, 0.7042], ["O", "2a", 0.2615, 0.1362, 0.9532], ["O", "2a", 0.4443, 0.2749, 0.0477], ["O", "2a", 0.4612, 0.9992, 0.6429], ["N", "2a", 0.1103, 0.1835, 0.1337]], "relaxed_in": "r²SCAN+rVV10", "starting_structure": "a measured one from the Crystallography Open Database"}, "ground_state": {"method": "r²SCAN+rVV10", "program": "our DFT code", "energy_above_hull_meV_per_atom": 203, "magnetic_order": "none"}, "notes_on_the_results": {"notes": ["What a shell has below the lowest energy that is counted, as in the 2s bands of N, O and F, is left out, so its count can be short. That limit may run through a band here, so the marks and centres of N 2p may depend on it.", "The remaining notes are on the crystal's structure and ground state.", "Its volume ends 8% smaller than in the measured structure from which it began. The calculation leaves out thermal and zero-point expansion."]}, "run_times": {"this_property": ["Our DFT code, r²SCAN+rVV10 single point with density of states (80 atoms, 45 k-points, 275-point k-mesh for the density of states): 7.4 min on 16 vCPUs (Intel Xeon)."]}}